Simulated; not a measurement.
{"property": "hyperfine couplings of a paramagnetic defect, as ESR and ENDOR would see them", "host": "α-Al₂O₃", "formula": "Al2O3", "defect": "Hf on a site of Al next to an interstitial O", "symbol": "Hf_Al–O_i", "charge": 2, "spin_S": "1/2", "method": "Every coupling is calculated by DFT, and not measured, in the plane-wave PAW program VASP 6.6.1 (a patched build), with the tensors as in Szász, Hornos, Marsman and Gali (Phys. Rev. B 88, 075202). Each is under its method's name: the screened hybrid HSE06; DD-PBE0, an unscreened hybrid with a share of 1/ε∞ = 0.322 of exact exchange (with ε∞ from r²SCAN in our DFT code); the meta-GGA r²SCAN; or the GGA PBEsol. With less exact exchange a trapped carrier tends to spread further. The cell has 190 sites, on r²SCAN's lattice from our DFT code, with the Γ point alone, a cutoff of 400 eV and the PAW files Al_GW, Hf_sv and O. The starting structure and the spin came from an earlier search over sites, shapes and spins, in r²SCAN and HSE06 in our DFT code. HSE06 relaxed it at that spin, aiming at forces under 0.05 eV/Å. Each method was then made self-consistent at that one structure and spin, from HSE06's orbitals. The contact term includes VASP's perturbative term for the core's polarisation at O, which VASP finds with a GGA's potential in every method. It leaves out the frozen core's polarisation at Al and Hf. No quadrupole coupling is given for Hf, as the field gradient there depends too much on the PAW file or on spin–orbit coupling. The calculation is scalar-relativistic, with no spin–orbit coupling, and so has no g shift and no orbital term. It has no vibrations either. Nuclear spins, moments and abundances are from EasySpin's table, after Stone (IAEA INDC(NDS)-0658 and 0650).", "lab_check": "For nuclei other than transition-metal guests' own, the method passed its check against 73 measured couplings of 45 centres: HSE06's median error in a coupling's size was 7%, with 65 within 30%. DD-PBE0's was 7%, r²SCAN's 10% and PBEsol's 19%. HSE06's median error in 16 measured quadrupole couplings' sizes was 8%, and 58 of 71 centres had the point group of their source's model. Signs weren't checked, and many of the measured values were read from abstracts or from others' tables. Another 8 measured centres have no finished calculation.", "known_error": "In tests in HSE06 on a few centres, the largest coupling of the atom with the most spin changed by up to 7% in a cell twice as large (5 centres, in SiC, AlN, Si₃N₄ and HfO₂), by up to 3% with a higher cutoff and finer grids (9 centres), and by under 1% when relaxed further (10). In the first two of those tests, weaker couplings changed by up to 11% and 6%. All of those were at the Γ point. For five more centres in smaller cells of InGaZnO₄, In₂O₃ and ZnO, three of them at a mean-value point, the higher cutoff and finer grids changed none by over 4%. In narrower gaps the spin reaches further, and the errors are larger: for Se⁺ in Si, in PBEsol, 512 sites on a mesh changed the nearest Si's coupling by about 20%, and a weaker one by over a factor of two. Each PAW file was tested on a few small radicals or free ions, against all-electron X2C in PySCF in the same functional, with the coupling's operator by our own code. Each isotope below has VASP's error in a for the worst test with s-like spin, and for the worst with pure p or d spin, whose a comes from polarisation alone, where there was such a test. Those errors are percentages of the all-electron HSE06 value, and a positive one lies on the side away from zero. With p or d spin, much of r²SCAN's and PBEsol's difference from HSE06 in a is this error in the core's treatment, so b and the atoms' spins compare the functionals more fairly. The field gradients weren't tested in that way. Quadrupole couplings of B, Zn, Ga, Ge and In may be somewhat off. Searching 61 defects again, with three times the random moves, found a lower state at 7 of their 183 stable charges (4%).", "definitions": "Couplings are for H = S·A·I, with the state's whole spin S, and include the sign of the isotope's magnetic moment. The isotropic part a is the contact term. The axial part b is half of the dipolar principal value of largest size, so an axial tensor has a + 2b along its axis and a − b across it. At g = 2, 28.0 MHz splits a line by 1 mT. Vzz is the electric field gradient's principal value of largest size, and η is |Vxx − Vyy|/|Vzz|. In the methods other than HSE06, b and Vzz are from the principal values whose axes lie nearest to HSE06's. An atom's spin is the net spin, in electrons, of all the space that is nearer to it than to any other atom, so a vacancy's is shared among its neighbours. The parts by angular momentum are those within its PAW sphere, which misses much of a diffuse orbital and can take in some of a neighbour's. Places are in Å from the defect's middle. They and the axes are in the Cartesian frame of the primitive cell below. A small v is a vacancy.", "notes": ["The quadrupole coupling of Al may be somewhat too small, through its PAW file."], "structure_in_HSE06": {"in_words": "One O lies between the sites, with 1 O at 1.35 Å, 1 Al at 1.78 Å and 1 Hf at 2.45 Å. One Hf lies on a 6-fold site of Al, with 7 O at 1.98 to 2.45 Å. Those two atoms are 2.45 Å apart. Of the host's other atoms, these have drawn apart: O–Al from 1.86 to 2.50 Å.", "atoms_as_element_x_y_z_spin": ["O 0.15 0.25 1.19 0.50", "Hf -0.15 -0.25 -1.19 0.00", "O 0.80 1.37 1.56 0.14", "Al -0.28 -0.57 2.71 -0.01", "O -1.13 -1.79 -0.43 0.00", "O 1.71 -0.36 -0.49 0.03", "O -1.03 1.42 -0.54 0.00", "O 0.57 1.03 -2.72 0.00", "O -1.65 -0.31 -2.70 0.00", "O 0.62 -1.55 -2.69 0.00", "O -1.88 -0.25 1.71 0.24", "O 0.59 -1.92 1.71 0.04", "Al -0.27 2.69 0.70 0.00", "Al 2.38 1.20 0.27 0.00"]}, "spin_on_all_atoms_by_element": {"HSE06": {"Al": 0.0, "Hf": 0.0, "O": 1.01}, "DD-PBE0": {"Al": -0.01, "Hf": 0.0, "O": 1.01}, "r²SCAN": {"Al": 0.0, "Hf": 0.0, "O": 1.0}, "PBEsol": {"Al": 0.01, "Hf": 0.0, "O": 0.99}}, "isotopes": {"¹⁷O": {"I": "5/2", "γ/2π_MHz/T": -5.774, "Q_barn": -0.0256, "natural_abundance_percent": 0.038, "tests_on_radicals": {"with s-like spin": {"all_electron_a_in_HSE06_MHz": -275, "VASP's_error_percent": {"HSE06": 3, "r²SCAN": 15, "PBEsol": 6}}, "with pure p spin": {"all_electron_a_in_HSE06_MHz": -58.8, "VASP's_error_percent": {"HSE06": 5, "r²SCAN": 69, "PBEsol": 19}}, "VASP's_error_in_b_in_HSE06_percent": 2}}, "¹⁷⁷Hf": {"I": "7/2", "γ/2π_MHz/T": 1.728, "Q_barn": 3.37, "natural_abundance_percent": 18.6, "tests_on_radicals": {"with pure d spin": "none", "with s-like spin": {"all_electron_a_in_HSE06_MHz": 511, "VASP's_error_percent": {"HSE06": 10, "r²SCAN": 10, "PBEsol": 12}}, "VASP's_error_in_b_in_HSE06_percent": -7}}, "²⁷Al": {"I": "5/2", "γ/2π_MHz/T": 11.103, "Q_barn": 0.1466, "natural_abundance_percent": 100.0, "tests_on_radicals": {"with s-like spin": {"all_electron_a_in_HSE06_MHz": 640, "VASP's_error_percent": {"HSE06": -1, "r²SCAN": -5, "PBEsol": 0}}, "with pure p spin": {"all_electron_a_in_HSE06_MHz": -118, "VASP's_error_percent": {"HSE06": 4, "r²SCAN": 11, "PBEsol": -4}}, "VASP's_error_in_b_in_HSE06_percent": 0}}}, "about_the_shells": "No symmetry was imposed on the runs. The approximate point group has those of the crystal's operations that keep the nearby atoms within 0.07 Å (0.2 Å in a flexible network, if its bonds match), and the main spins and their couplings within 15%, in HSE06 or on a mesh if one was run. Spins and tensors are averaged over it, since the supercell and its k-point often have less symmetry than the defect. Where they split like nuclei by more than that, the group found is too low. A shell is the nuclei of one element that lie about as far from the defect's middle and whose principal values match within about 5% of the largest, by symmetry or by chance. Its values are their mean, and its place, neighbours and axis are those of one of them. Only the defect's own atoms, those with the most spin and the most strongly coupled are given, and none that lies nearly as close to the defect's image in the next cell. The values are for one frozen structure, whose spin can be gathered on fewer atoms than ESR finds. A real centre that hops or tunnels between like distortions shows their average, and one on another of the host's sites may differ.", "approximate_point_group": "C1", "shells": [{"nucleus": "¹⁷O", "count": 1, "role": "the defect's own and the one with the most spin in HSE06", "place_Å": "0.15 0.25 1.19", "neighbours": "1 O at 1.35 Å, 1 Al at 1.78 Å and 1 Hf at 2.45 Å", "spin_on_each_atom": {"HSE06": 0.503, "DD-PBE0": 0.534, "r²SCAN": 0.45, "PBEsol": 0.41}, "spin_in_its_sphere_in_HSE06": {"s": 0.009, "p": 0.457}, "isotropic_a_MHz": {"HSE06": -45.4, "DD-PBE0": -52.7, "r²SCAN": -63.6, "PBEsol": -21.8}, "core's_part_of_a_in_HSE06_MHz": 80.3, "axial_b_MHz": {"HSE06": -94.3, "DD-PBE0": -99.7, "r²SCAN": -84.9, "PBEsol": -75.4}, "principal_values_in_HSE06_MHz": [-234, 49.8, 48.0], "axis_of_b_in_HSE06": "0.89 -0.41 -0.19", "quadrupole_coupling_eQVzz/h_MHz": {"HSE06": -14.0, "DD-PBE0": -13.7, "r²SCAN": -14.7, "PBEsol": -14.5}, "η_in_HSE06": 0.96}, {"nucleus": "¹⁷⁷Hf", "count": 1, "role": "the defect's own", "place_Å": "-0.15 -0.25 -1.19", "from_the_nearest_atom_with_the_most_spin_Å": 2.45, "neighbours": "7 O at 1.98 to 2.45 Å", "spin_on_each_atom": {"HSE06": -0.003, "DD-PBE0": -0.003, "r²SCAN": -0.003, "PBEsol": -0.002}, "spin_in_its_sphere_in_HSE06": {"d": -0.002}, "isotropic_a_MHz": {"HSE06": -3.58, "DD-PBE0": -3.67, "r²SCAN": -3.46, "PBEsol": -3.17}, "axial_b_MHz": {"HSE06": -0.29, "DD-PBE0": -0.31, "r²SCAN": -0.35, "PBEsol": -0.29}, "principal_values_in_HSE06_MHz": [-4.17, -3.41, -3.17], "axis_of_b_in_HSE06": "0.31 0.04 0.95"}, {"nucleus": "¹⁷O", "count": 1, "place_Å": "-1.88 -0.25 1.71", "from_the_nearest_atom_with_the_most_spin_Å": 2.16, "neighbours": "4 Al at 1.88 to 2.08 Å and 1 O at 2.16 Å", "spin_on_each_atom": {"HSE06": 0.244, "DD-PBE0": 0.237, "r²SCAN": 0.245, "PBEsol": 0.234}, "spin_in_its_sphere_in_HSE06": {"s": 0.007, "p": 0.214}, "isotropic_a_MHz": {"HSE06": -40.4, "DD-PBE0": -44.3, "r²SCAN": -47.2, "PBEsol": -26.1}, "core's_part_of_a_in_HSE06_MHz": 35.1, "axial_b_MHz": {"HSE06": -41.9, "DD-PBE0": -41.1, "r²SCAN": -41.5, "PBEsol": -38.2}, "principal_values_in_HSE06_MHz": [-124, 1.69, 1.23], "axis_of_b_in_HSE06": "0.89 0.29 -0.35", "quadrupole_coupling_eQVzz/h_MHz": {"HSE06": -1.88, "DD-PBE0": -1.81, "r²SCAN": -1.75, "PBEsol": -1.49}, "η_in_HSE06": 0.17}, {"nucleus": "¹⁷O", "count": 1, "place_Å": "0.80 1.37 1.56", "from_the_nearest_atom_with_the_most_spin_Å": 1.35, "neighbours": "1 O at 1.35 Å and 3 Al at 1.90 to 2.14 Å", "spin_on_each_atom": {"HSE06": 0.137, "DD-PBE0": 0.135, "r²SCAN": 0.134, "PBEsol": 0.135}, "spin_in_its_sphere_in_HSE06": {"s": 0.002, "p": 0.114}, "isotropic_a_MHz": {"HSE06": -14.0, "DD-PBE0": -16.6, "r²SCAN": -19.7, "PBEsol": -6.45}, "core's_part_of_a_in_HSE06_MHz": 20.8, "axial_b_MHz": {"HSE06": -29.2, "DD-PBE0": -29.7, "r²SCAN": -27.7, "PBEsol": -26.1}, "principal_values_in_HSE06_MHz": [-72.5, 17.8, 12.6], "axis_of_b_in_HSE06": "0.91 -0.31 -0.27", "quadrupole_coupling_eQVzz/h_MHz": {"HSE06": -16.4, "DD-PBE0": -16.7, "r²SCAN": -16.2, "PBEsol": -15.2}, "η_in_HSE06": 0.4}, {"nucleus": "²⁷Al", "count": 1, "place_Å": "-0.28 -0.57 2.71", "from_the_nearest_atom_with_the_most_spin_Å": 1.78, "neighbours": "6 O at 1.75 to 1.93 Å", "spin_on_each_atom": {"HSE06": -0.008, "DD-PBE0": -0.009, "r²SCAN": -0.007, "PBEsol": -0.004}, "spin_in_its_sphere_in_HSE06": {"s": -0.003, "p": -0.005, "d": -0.002}, "isotropic_a_MHz": {"HSE06": -24.4, "DD-PBE0": -26.4, "r²SCAN": -21.0, "PBEsol": -17.1}, "axial_b_MHz": {"HSE06": 0.96, "DD-PBE0": 1.03, "r²SCAN": 0.72, "PBEsol": 0.71}, "principal_values_in_HSE06_MHz": [-25.5, -25.1, -22.4], "axis_of_b_in_HSE06": "-0.43 -0.43 0.79", "quadrupole_coupling_eQVzz/h_MHz": {"HSE06": -10.6, "DD-PBE0": -10.5, "r²SCAN": -10.7, "PBEsol": -11.0}, "η_in_HSE06": 0.21}, {"nucleus": "¹⁷O", "count": 1, "place_Å": "0.59 -1.92 1.71", "from_the_nearest_atom_with_the_most_spin_Å": 2.27, "neighbours": "4 Al at 1.89 to 1.95 Å", "spin_on_each_atom": {"HSE06": 0.041, "DD-PBE0": 0.036, "r²SCAN": 0.052, "PBEsol": 0.059}, "spin_in_its_sphere_in_HSE06": {"s": 0.001, "p": 0.037}, "isotropic_a_MHz": {"HSE06": -8.02, "DD-PBE0": -8.55, "r²SCAN": -9.75, "PBEsol": -5.91}, "core's_part_of_a_in_HSE06_MHz": 6.12, "axial_b_MHz": {"HSE06": -7.79, "DD-PBE0": -7.16, "r²SCAN": -9.56, "PBEsol": -10.1}, "principal_values_in_HSE06_MHz": [-23.6, -0.24, -0.22], "axis_of_b_in_HSE06": "-0.17 0.94 -0.28", "quadrupole_coupling_eQVzz/h_MHz": {"HSE06": -2.57, "DD-PBE0": -2.63, "r²SCAN": -2.42, "PBEsol": -2.27}, "η_in_HSE06": 0.83}, {"nucleus": "¹⁷O", "count": 1, "place_Å": "1.71 -0.36 -0.49", "from_the_nearest_atom_with_the_most_spin_Å": 2.37, "neighbours": "3 Al at 1.86 to 2.01 Å and 1 Hf at 1.99 Å", "spin_on_each_atom": {"HSE06": 0.026, "DD-PBE0": 0.025, "r²SCAN": 0.031, "PBEsol": 0.034}, "spin_in_its_sphere_in_HSE06": {"s": 0.001, "p": 0.025}, "isotropic_a_MHz": {"HSE06": -3.32, "DD-PBE0": -3.75, "r²SCAN": -4.41, "PBEsol": -1.91}, "core's_part_of_a_in_HSE06_MHz": 4.12, "axial_b_MHz": {"HSE06": -5.31, "DD-PBE0": -5.1, "r²SCAN": -6.01, "PBEsol": -6.01}, "principal_values_in_HSE06_MHz": [-13.9, 2.03, 1.96], "axis_of_b_in_HSE06": "-0.67 0.08 0.74", "quadrupole_coupling_eQVzz/h_MHz": {"HSE06": 2.4, "DD-PBE0": 2.42, "r²SCAN": 2.34, "PBEsol": 2.29}, "η_in_HSE06": 0.88}, {"nucleus": "¹⁷O", "count": 1, "place_Å": "2.97 2.35 1.64", "from_the_nearest_atom_with_the_most_spin_Å": 3.55, "neighbours": "4 Al at 1.87 to 2.03 Å", "spin_on_each_atom": {"HSE06": 0.016, "DD-PBE0": 0.014, "r²SCAN": 0.02, "PBEsol": 0.023}, "spin_in_its_sphere_in_HSE06": {"s": 0.001, "p": 0.014}, "isotropic_a_MHz": {"HSE06": -4.1, "DD-PBE0": -4.2, "r²SCAN": -5.13, "PBEsol": -3.57}, "core's_part_of_a_in_HSE06_MHz": 2.29, "axial_b_MHz": {"HSE06": -2.98, "DD-PBE0": -2.71, "r²SCAN": -3.59, "PBEsol": -3.86}, "principal_values_in_HSE06_MHz": [-10.1, -1.14, -1.1], "axis_of_b_in_HSE06": "0.84 0.52 0.15", "quadrupole_coupling_eQVzz/h_MHz": {"HSE06": 2.29, "DD-PBE0": 2.28, "r²SCAN": 2.18, "PBEsol": 2.16}, "η_in_HSE06": 0.72}], "agreement_between_methods": {"about": "Each is against HSE06. The overlap is 1 − Σ|s − s′|/Σ(|s| + |s′|) over all atoms, and is 1 where their spins are the same. The counts and the mean are over the shells above that have a principal value of 5 MHz or more in HSE06, and the mean is of the changes' sizes, in the principal value whose axis lies nearest to that of HSE06's largest.", "DD-PBE0": {"overlap_of_the_atoms'_spins": 0.97, "shells_with_the_same_sign_of_a": "7 of 7", "same_strongest_shell": true, "mean_change_in_the_largest_principal_value_percent": 4}, "r²SCAN": {"overlap_of_the_atoms'_spins": 0.95, "shells_with_the_same_sign_of_a": "7 of 7", "same_strongest_shell": true, "mean_change_in_the_largest_principal_value_percent": 12}, "PBEsol": {"overlap_of_the_atoms'_spins": 0.9, "shells_with_the_same_sign_of_a": "7 of 7", "same_strongest_shell": true, "mean_change_in_the_largest_principal_value_percent": 16}}, "host_crystal": {"space_group": "R-3c", "primitive_cell_Å": ["-4.7596 0.0000 0.0000", "2.3798 -4.1219 0.0000", "-2.3798 1.3740 4.3321"], "supercell_matrix": [[-2, -3, -1], [0, 2, -1], [3, 0, -1]], "nearest_image_Å": 12.7}, "run_times": ["a rough start in PBEsol or PBEsol+U, an HSE06 relaxation, and the couplings in HSE06 and then in the three other methods, in VASP (191 atoms): 4,603 s on 16 vCPUs (Intel Xeon)."]}